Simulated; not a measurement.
{"formula": "BaGaIO6", "space_group": "P312", "property": "effective masses", "method": {"name": "r²SCAN without spin–orbit coupling or phonons, as the bare bands' conductivity masses, averaged over each edge's carriers at 300 K", "program": "The DFT code and BoltzTraP2 26.3.1", "known_error": "We have no test on bands as narrow as its holes', whose masses depend strongly on the functional, and whose real carriers often hop as small polarons, while in our tests the electrons' masses of 12 semiconductors were 8% off HSE06's."}, "notes": ["A carrier's mass is the harmonic mean over directions.", "The distance to the next band is the least at one k-point, among the states within 0.1 eV of the edge.", "Coordinates of k are in the reciprocal axes of the conventional cell.", "The remaining notes are on the crystal's structure and ground state.", "The gap in r²SCAN is typically 20 to 30% too narrow, by our tests."], "values": {"electron_mass_mₑ": 0.62, "electron_masses_by_direction_mₑ": {"in the ab plane": 0.58, "along c": 0.72}, "electron_density_of_states_mass_mₑ": 0.6, "effective_density_of_conduction_states_at_300_K_per_cm3": 1.2e+19, "conduction_bottom_at": "Γ", "distance_to_the_next_conduction_band_eV": 3.42, "hole_mass_mₑ": 4.6, "hole_masses_by_direction_mₑ": {"in the ab plane": 5.7, "along c": 3.4}, "hole_density_of_states_mass_mₑ": 13, "effective_density_of_valence_states_at_300_K_per_cm3": 1.2e+21, "valence_top_at": "near k = (0.13, 0.13, 0.08)", "distance_to_the_next_valence_band_eV": 0.0}, "structure": {"cell": {"a": 5.163, "c": 5.813}, "sites": [["Ba", "1a", 0, 0, 0], ["Ga", "1d", "1/3", "2/3", 0.5], ["I", "1f", "2/3", "1/3", 0.5], ["O", "6l", 0.3911, 0.0144, 0.6866]], "relaxed_in": "r²SCAN", "starting_structure": "a calculated one from the Alexandria database"}, "ground_state": {"method": "r²SCAN", "program": "dft", "energy_above_hull_meV_per_atom": 0, "magnetic_order": "none"}, "run_times": {"this_property": ["r²SCAN single point with band energies, 3 runs (9 atoms, 81 k-points): from 10 s (bands at 1 k-point) to 19 s (bands at 55 k-points) on 4 vCPUs (Intel Xeon), summing to 46 s.", "r²SCAN single point with band energies, 3 runs (9 atoms, 81 k-points): from 5 s to 11 s (both of those: bands at 320 k-points) on 16 vCPUs (AMD EPYC), summing to 25 s.", "BoltzTraP2, band interpolation and Boltzmann transport (9 atoms, 4 bands, 359 irreducible k-points): 6 s on 4 vCPUs (AMD EPYC).", "Together these used 10 vCPU-minutes."]}}